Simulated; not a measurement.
{"formula": "Sr3(BO3)2", "space_group": "Pnnm", "property": "effective masses", "method": {"name": "r²SCAN without spin–orbit coupling or phonons, as the bare bands' conductivity masses, averaged over each edge's carriers at 300 K", "program": "The DFT code and BoltzTraP2 26.3.1", "known_error": "We have no test on bands as narrow as its holes', whose masses depend strongly on the functional, and whose real carriers often hop as small polarons, while in our tests the electrons' masses of 12 semiconductors were 8% off HSE06's."}, "notes": ["A carrier's mass is the harmonic mean over directions.", "The distance to the next band is the least at one k-point, among the states within 0.1 eV of the edge.", "The remaining notes are on the crystal's structure and ground state.", "The gap in r²SCAN is typically 20 to 30% too narrow, by our tests."], "values": {"electron_mass_mₑ": 0.54, "electron_masses_by_direction_mₑ": {"along c": 0.5, "along b": 0.55, "along a": 0.6}, "electron_density_of_states_mass_mₑ": 0.54, "effective_density_of_conduction_states_at_300_K_per_cm3": 9.8e+18, "conduction_bottom_at": "Γ", "distance_to_the_next_conduction_band_eV": 0.69, "hole_mass_mₑ": 3.4, "hole_masses_by_direction_mₑ": {"along c": 1.8, "along b": 6.1, "along a": 6.6}, "hole_density_of_states_mass_mₑ": 4.0, "effective_density_of_valence_states_at_300_K_per_cm3": 2e+20, "valence_top_at": "Γ", "distance_to_the_next_valence_band_eV": 0.0}, "structure": {"cell": {"a": 5.011, "b": 6.572, "c": 9.711}, "sites": [["Sr", "2a", 0, 0, 0], ["Sr", "4f", 0, 0.5, 0.188], ["B", "4g", 0.4686, 0.2622, 0], ["O", "4g", 0.265, 0.6856, 0], ["O", "8h", 0.167, 0.7261, 0.377]], "relaxed_in": "r²SCAN", "starting_structure": "a guess, made by putting other elements into another crystal's structure, and relaxing or resizing it with learned potentials"}, "ground_state": {"method": "r²SCAN", "program": "dft", "energy_above_hull_meV_per_atom": 59, "magnetic_order": "none"}, "notes_on_the_results": {"notes": ["The remaining notes are on the crystal's structure and ground state.", "The crystal lies 59 meV per atom above another structure of this formula, a measured one (COD 1100067) in space group R-3c."]}, "run_times": {"this_property": ["r²SCAN single point with band energies, 5 runs (22 atoms, 36 k-points): from 9 s (bands at 42 k-points) to 19 s (bands at 320 k-points) on 16 vCPUs, summing to 77 s.", "BoltzTraP2, band interpolation and Boltzmann transport (22 atoms, 5 bands, 485 irreducible k-points): 6 s on 4 vCPUs (AMD EPYC).", "Together these used 21 vCPU-minutes."]}}